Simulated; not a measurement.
{"formula": "Y4MgS7", "space_group": "Cm", "property": "lattice thermal conductivity", "of": {"temperature_K": 600}, "method": {"name": "the phonons' Boltzmann equation with three-phonon, four-phonon and isotope scattering, and wave-like tunnelling between branches, on forces from r²SCAN", "program": "The DFT code, phono3py 4.13 and FourPhonon 1.3, with our own scripts for the force constants", "known_error": "In our tests near 300 K, some in PBEsol, crystals that were too anharmonic for this method or had imaginary modes came out at 0.3 to 4 times the measured value."}, "notes": ["The crystal is taken as perfectly ordered, and any mixing of its elements on one kind of site, as in a solid solution, would usually lower the conductivity, and greatly if their masses differ widely.", "An element's sites are numbered in the order in which the structure lists them.", "Wavevectors q are in the reciprocal axes of the conventional cell.", "The remaining notes are on the crystal's structure and ground state.", "The gap in r²SCAN is typically 20 to 30% too narrow, by our tests."], "caution": "Some of these results are doubtful; see the notes after them.", "structure": {"cell": {"a": 12.589, "b": 3.804, "c": 11.485, "beta": 105.22}, "sites": [["Y", "2a", 0, 0, 0], ["Y", "2a", 0.1176, 0, 0.4375], ["Y", "2a", 0.307, 0, 0.2018], ["Y", "2a", 0.6929, 0, 0.7961], ["Mg", "2a", 0.89, 0, 0.5844], ["S", "2a", 0.0378, 0, 0.7831], ["S", "2a", 0.2718, 0, 0.6515], ["S", "2a", 0.3394, 0, 0.953], ["S", "2a", 0.5048, 0, 0.516], ["S", "2a", 0.6602, 0, 0.0577], ["S", "2a", 0.7479, 0, 0.366], ["S", "2a", 0.9636, 0, 0.2211]], "relaxed_in": "r²SCAN", "starting_structure": "a calculated one from the Materials Project"}, "values": {"conductivity_W_per_m_K": null}, "ground_state": {"method": "r²SCAN", "program": "dft", "energy_above_hull_meV_per_atom": 24, "magnetic_order": "none"}, "notes_on_the_results": {"notes": ["The conductivity isn't settled, since at 600 K the calculated widths of its phonons are on average 11.0% of their frequencies, and we trust this perturbation theory only up to 8%. Without four-phonon scattering, whose calculated rates are unsure once they are so high, the mean width would be 7.1%. The fitted force constants give no imaginary phonon.", "The solution itself came to 0.83 W/(m K), as a mean over directions. That and the figures below may be far off, and count as no values. In our tests, crystals that were too anharmonic mostly came out at 0.4 to 0.9 times their measured conductivities, but CuI at 4 times. The force constants were fitted to the forces in 142 randomly displaced supercells, with Born charges found by perturbation theory with r²SCAN.", "By direction, the solution came to 0.69 W/(m K) along a, 1.09 along b and 0.70 along c.", "The heat capacity is 1.83 MJ/(m³ K). In displacements as large as classical thermal motion's, the cubic forces are 25% of the harmonic ones. The strongest bonds set that figure, which says little of a loosely held atom. Over all the modes, most of which carry little heat, the phonons' widths are on average 11.0% of their frequencies, and would be 7.1% without four-phonon scattering. Four-phonon collisions make 22% of the scattering of those that carry the heat.", "Half of the heat is carried by phonons below 73 cm⁻¹, and nine tenths below 199, in a spectrum that reaches 362. Half is carried by free paths of over 2.0 nm, in modes that hold 1.7% of the heat capacity. Half is carried by phonons that are faster than 2.5 km/s, and half by those that live longer than 0.89 ps. These medians follow whichever modes still carry the heat, so more scattering can raise them.", "By frequency, in steps of 50 cm⁻¹ from zero, the shares of the heat are 35, 32, 16, 8, 4 and 3%, with 3% above 300. By branch, counted from the lowest at each wavevector, the first 6 carry 11, 22, 10, 11, 5 and 5%, and the other 30 together 36%.", "These are the 8 modes with the largest shares of the heat on this mesh of 750 wavevectors, each with its number of equivalent wavevectors, its frequency, speed and lifetime, and their joint share: branch 2 at q = (1/5, 1/15, 0), ×4, 28 cm⁻¹, 3.4 km/s, 8.6 ps, 2.9%; branch 1 at q = (1/5, 0, 0), ×2, 16 cm⁻¹, 2.9 km/s, 19 ps, 2.5%; branch 1 at q = (0, 0, 1/5), ×2, 16 cm⁻¹, 2.7 km/s, 18 ps, 2.3%; branch 3 at q = (0, 0, 1/5), ×2, 33 cm⁻¹, 5.3 km/s, 3.8 ps, 2.0%; branch 4 at q = (1/5, 1/15, 0), ×4, 49 cm⁻¹, 5.8 km/s, 1.7 ps, 1.8%; branch 2 at q = (1/5, 0, 0), ×2, 19 cm⁻¹, 3.5 km/s, 9.0 ps, 1.8%; branch 1 at q = (0, 1/15, 0), ×2, 16 cm⁻¹, 2.8 km/s, 11 ps, 1.6%; branch 2 at q = (0, 1/15, 1/5), ×4, 29 cm⁻¹, 3.3 km/s, 4.0 ps, 1.3%. The modes nearest Γ also stand for the longer waves that the mesh misses, so their shares, and those of the lowest frequencies, depend on the mesh. The four-phonon rates are sampled at random, so the lifetime and share of a mode that is scattered mostly that way can be far off.", "It would be 30% higher without four-phonon scattering, the same with one isotope of each element, and 1% lower by relaxation times, which treat every collision as resisting the flow. Tunnelling between modes gives 48% of it, or 0.40 W/(m K), which is left out of the shares of the heat above. Our own correction for the longest sound waves, which phono3py's mesh samples poorly, gives 5% of the conductivity. In grains of 100 nm, whose walls scatter every phonon, it is 0.79 W/(m K), or 95% as much. That includes 0.40 W/(m K) of tunnelling, which was calculated again with the walls' scattering added to the modes' widths. Of the heat in those grains, tunnelling aside, half is carried below 78 cm⁻¹ and nine tenths below 210, and the lowest three branches carry 40%. With tunnelling, the conductivity within such a grain is 0.65 W/(m K) along a, 1.06 along b and 0.67 along c. Tunnelling isn't calculated again for the mean values without four-phonon scattering and with one isotope of each element, but is held at 0.40 W/(m K).", "By the fitted force constants, the lowest optical mode at Γ is 32 cm⁻¹, with 55% of its kinetic energy on S (42% on S4) and 44% on Y (18% on Y4 and 10% on Y3); and the lowest mode of the waves that double the cell, at the zone-boundary point q = (1, 0, 0), is 9 cm⁻¹, with 55% of its kinetic energy on Y (22% on Y1 and 19% on Y4) and 44% on S (29% on S4). Under 40 cm⁻¹ the fit can be off by tens of cm⁻¹, and can hide a weak instability. A mode can be low because its atoms are heavy, so these shares needn't show which atom is held most loosely.", "At 600 K its phonons are strongly damped. Heat then also shifts their frequencies, which is left out, and can change the value by a third or more.", "Its harmonic spectrum, by frozen waves, leaves it unsettled whether any mode is imaginary. The lowest came out at 5i cm⁻¹ at the zone-boundary point q = (1, 0, 0)."]}, "run_times": {"this_property": ["Drawing of randomly displaced supercells: 2 s on 4 vCPUs (AMD EPYC).", "r²SCAN single point, 128 runs: from 6 s (48 atoms, 2×2×2 k-mesh) to 24 s (60 atoms, 16 k-points) on 16 vCPUs (AMD EPYC), summing to 23 min.", "r²SCAN single point, 18 runs (36 atoms, 2×2×2 k-mesh): 12 to 21 s each on 4 vCPUs, summing to 5.0 min.", "r²SCAN DFPT permittivity and Born charges with their ground state (12 atoms, 80 k-points, 240-point k-mesh for the density and further k-points of its own for the field's response): 37 s on 16 vCPUs (AMD EPYC).", "phono3py and FourPhonon, phonon Boltzmann transport with three-phonon scattering and randomly sampled four-phonon processes, after a fit of force constants to given forces (12 atoms, 750 three-phonon q-points): 13 min on 16 vCPUs (AMD EPYC).", "Together these used 10 vCPU-hours."]}}